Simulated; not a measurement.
{"film": "amorphous In–Ga–Zn oxide (In:Ga:Zn = 1:3:2)", "defect": "an oxygen vacancy", "method": "Plane-wave PAW DFT in VASP 6.6.1, with the potentials In_d, Ga_d_GW, Zn, O and H, at 450 eV, in a periodic amorphous cell of about 72 metal atoms, made self-consistent at the one k-point (¼, ¼, ¼). Each run begins with a rough one in PBEsol, which in a charged cell gives a BRMIX warning, as it starts from neutral atoms. Every run is a single point at a structure that r²SCAN relaxed in our DFT code, in a cell that a learned potential had quenched. A defect's structure is a minimum from a search about one site. It needn't be the lowest there, nor its charge the stable one. The cell has one defect for about 100 O, and a uniform background cancels any charge. Its O are matched to the perfect film's by the least movement, which also names any vacant site, and a distance from the defect is from the nearest of that site and its H. r²SCAN and LAK are meta-GGAs, and HSE06 is a screened hybrid. A quadrupole coupling, as NMR sees it, is C_Q = eQV_zz/h, where V_zz is the largest principal value in size of the electric field gradient at the nucleus, with the atoms at rest and no spin. η is that tensor's asymmetry, from 0 to 1, and near 1 the sign of C_Q means little. Q is 2.85783 for ²H, −25.58 for ¹⁷O, 772 for ¹¹⁵In, 107 for ⁷¹Ga and 122 for ⁶⁷Zn, in mb (Pyykkö, Mol. Phys. 116, 1328, 2018), the last good to 8%. The cores are frozen, so their polarisation is left out. The atoms described are any H, any hydroxyl's O, the nearest metal to any H on metal and, where electrons are trapped, the nearby metal or pair of metals whose spheres gain most s electrons in r²SCAN. Beside an H, those must also match the metals that hold the electrons in our DFT code. If that leaves no O or no metal, the most changed one is added, which is that within 4 Å whose 1s level the defect moves most, up or down. In, Ga and Zn count as bonded to O within 2.65, 2.35 and 2.5 Å, and to H within 2.45, 2.2 and 2.25, and H to O within 1.3.", "film's_making": "The film is modelled by 8 cubic, periodic and stoichiometric cells of 168 atoms, with no surface and no hydrogen of their own. A learned potential cooled each from a melt, at 10 K/ps from 1,900 to 700 K, at no pressure. r²SCAN relaxed the cells to zero pressure, though a cube keeps a shear stress of about 1 GPa, and aged them: it put a vacancy (neutral, and +2) or a proton at each O, or a hydride beside each metal atom, relaxed, undid that and relaxed again, and kept any form that was over 0.04 eV lower with no O–O or metal–metal bond. A wider search can still find lower ones. A sputtered or ALD film isn't made so, and its structure may differ.", "known_errors": "Against PySCF's r²SCAN with all electrons in 11 small molecules, the gradients at In, Ga and Zn were on average 10 to 12% too small with the usual potentials, and 2 to 4% with semicore ones, which free the next s and p shells. With either they were about 4% too small at O, and 3% too large at H. In four cells of amorphous InGaZnO₄, semicore potentials raised In's by 10%, Ga's by 9% and Zn's by 4%. No value here is corrected for that. In five defects' cells with the usual potentials, a cutoff of 600 eV or four k-points moved an element's in r²SCAN by under 1% on average. No larger cell was tried, and no second code has repeated a film.", "lab_check": "Against seven measured couplings of Zn, Ga and O in crystalline oxides and hydroxides, r²SCAN's median miss was 20%, which misses our bar of 15%, LAK's 20% and HSE06's 18%. r²SCAN's were 20 to 26% too small at three Ga, 43% at the one Zn, and up to 17% too large at three O. With semicore potentials, which we tried afterwards, its median miss was 18%. We found none at In or H, or in a film.", "series": "Quadrupole couplings: oxygen vacancies in amorphous In–Ga–Zn oxide (In:Ga:Zn = 1:3:2)", "cell": {"name": "cell 7, site 116", "atoms_with_no_defect": "In12 Ga36 Zn24 O96", "side_Å": 12.93, "film's_density_g/cm³": 5.48}, "charge": "+2", "metals_about_the_vacant_site_in_the_perfect_film": "In2Zn2", "atoms_within_4_Å_of_the_defect_or_described_below,_by_their_numbers_in_this_cell,_xyz_in_Å": "the vacant site: 0.00 0.00 0.00; In 4: -1.82 0.37 -0.69; O 134: -1.43 -0.56 1.29; In 2: 0.30 0.21 2.19; O 114: 1.58 -1.25 1.39; O 85: -0.74 2.10 -1.39; Zn 63: 1.24 -2.42 -0.39; O 101: 1.69 1.78 1.48; O 74: -2.42 -1.64 -1.10; O 153: 1.86 0.31 -2.55; Zn 57: 3.15 -0.14 0.60; O 107: -0.87 1.98 2.40; O 89: -0.24 -3.26 0.31; O 83: 2.94 -1.82 -0.83; O 98: -3.23 1.49 0.35; Zn 55: 0.08 3.65 -0.31; Ga 18: -1.49 -3.21 -1.02; Ga 17: 0.63 3.05 2.37; Ga 41: -2.68 2.10 2.02; O 159: -0.24 -3.16 -2.39", "nuclei": [{"nucleus": "¹⁷O of atom 153", "is": "the most changed O within 4 Å", "neighbours_(and_how_many_O_each_metal_has)": "Zn at 1.87 Å (4 O), Zn at 1.97 Å (4 O), In at 2.03 Å (5 O)", "from_the_defect_Å": 3.18, "in_the_perfect_film": "Zn at 1.92 Å (4 O), Zn at 2.03 Å (4 O), In at 2.05 Å (4 O)", "moved_from_there_Å": 0.21, "in_the_perfect_film_in_r²SCAN": {"C_Q_MHz": -3.47, "η": 0.33}, "C_Q_MHz": {"r²SCAN": -3.52, "LAK": -3.2, "HSE06": -3.77}, "η": {"r²SCAN": 0.83, "LAK": 0.78, "HSE06": 0.83}}, {"nucleus": "⁶⁷Zn of atom 63", "is": "the most changed metal within 4 Å", "neighbours": "O at 1.84, 1.86 and 2.16 Å; nearest metal Ga at 2.82 Å", "from_the_defect_Å": 2.75, "in_the_perfect_film": "O at 1.94, 1.96, 1.97 and 2.06 Å; nearest metal Zn at 2.96 Å", "moved_from_there_Å": 0.83, "in_the_perfect_film_in_r²SCAN": {"C_Q_MHz": 21.9, "η": 0.66}, "C_Q_MHz": {"r²SCAN": -50.1, "LAK": -50.1, "HSE06": -52.8}, "η": {"r²SCAN": 0.59, "LAK": 0.6, "HSE06": 0.55}}], "other_atoms_within_4_Å": {"columns": "the atom (and its neighbours), its distance from the defect in Å, C_Q in MHz in the perfect film in r²SCAN, the same here in r²SCAN, LAK and HSE06, and η here in r²SCAN", "rows": ["In 4 (5 O) 1.98 259 -158 -153 -167 0.69", "O 134 (In3, was In2Zn) 2.00 5.32 7.32 7.00 7.50 0.40", "In 2 (5 O) 2.22 172 346 340 362 0.24", "O 114 (InGaZn2) 2.45 -3.35 -3.43 -3.33 -3.57 0.91", "O 85 (InGaZn) 2.62 4.76 6.04 5.76 6.16 0.85", "O 101 (InGaZn, was GaZn2) 2.87 1.96 4.98 4.65 5.22 0.29", "O 74 (InGa2) 3.12 3.56 4.69 4.35 4.92 0.57", "Zn 57 (4 O) 3.21 35.9 30.6 31.2 30.9 0.70", "O 107 (InGa2) 3.24 5.53 4.67 4.25 4.90 0.80", "O 89 (Ga2Zn) 3.28 5.68 5.94 5.56 6.13 0.37", "O 83 (GaZn3) 3.56 -1.89 2.32 2.20 2.37 0.79", "O 98 (InGa2) 3.57 4.12 4.30 3.95 4.56 0.84", "Zn 55 (4 O) 3.67 39.7 32.5 33.1 32.7 0.27", "Ga 18 (4 O) 3.69 -8.0 8.9 9.0 9.2 1.00", "Ga 17 (4 O) 3.91 -13.7 14.6 14.5 15.1 0.30", "Ga 41 (4 O) 3.96 -8.6 14.2 14.2 14.7 0.54", "O 159 (InGa2) 3.97 3.04 2.11 1.92 2.26 0.22"]}, "run_times": ["r²SCAN ground state, with core levels and field gradients, in VASP, 2 runs (167 to 168 atoms): 778 to 1,040 s each on 16 vCPUs (Intel Xeon).", "LAK ground state, with core levels and field gradients, in VASP (167 atoms): 529 s on 16 vCPUs (AMD EPYC).", "HSE06 ground state, with core levels and field gradients, in VASP (167 atoms): 3,460 s on 16 vCPUs (Intel Xeon)."]}